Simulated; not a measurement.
{"formula": "NdPdGe2", "space_group": "Cmcm", "property": "Bader charges", "method": {"name": "r²SCAN, with Bader's analysis of the density", "program": "our DFT code", "known_error": "In our tests on ten compounds of lanthanides with 4f in the core, our DFT code's charge on the lanthanide was 0.03 to 0.08 e higher than VASP's, and no other element's differed by more."}, "notes": ["Sites are numbered by element in the order of the structure's list, and are given only where an element's atoms differ by 0.05 e or more.", "A Bader charge is not an oxidation state: in a salt it's usually smaller, and in an alloy it also counts how the atoms share the space.", "Our own script averages the atoms' charges, and gives any maximum of the density on a bond between two like atoms of a non-metal or metalloid to those atoms.", "Electrons between the atoms, as in an electride, count as an atom's unless the density has a maximum there.", "The remaining notes are on the crystal's structure and ground state.", "Nd is calculated as trivalent, with its 4f electrons held in the core, so their moment and levels are left out. Its PAW file is pslibrary's, regenerated with an added f projector that was set by agreement with VASP."], "structure": {"cell": {"a": 4.3, "b": 17.311, "c": 4.395}, "sites": [["Nd", "4c", 0, 0.1073, 0.25], ["Pd", "4c", 0, 0.3236, 0.25], ["Ge", "4c", 0, 0.4644, 0.25], ["Ge", "4c", 0, 0.7481, 0.25]], "relaxed_in": "r²SCAN", "starting_structure": "a calculated one from the Materials Project"}, "values": {"mean_charges_e": {"Nd": 1.59, "Pd": -0.87, "Ge": -0.36}, "charges_of_unlike_sites_e": {"Ge1": -0.68, "Ge2": -0.04}, "mean_basin_volumes_Å3": {"Nd": 20.6, "Pd": 20.1, "Ge": 20.5}}, "ground_state": {"method": "r²SCAN", "program": "our DFT code", "energy_above_hull_meV_per_atom": 6, "magnetic_order_without_4f_moments": "none"}, "run_times": {"this_property": ["Our DFT code, r²SCAN single point with Bader charges (8 atoms, 540 k-points): 45 s on 4 vCPUs (AMD EPYC)."]}}